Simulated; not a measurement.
{"series": "Al between the atoms in MgO, at each charge, as a scatterer of heat", "what_changes": "the charge", "about": "These values are gathered from the members' own records, and the series may have further members that aren't given here. A pair of members is compared in the methods that have both. The methods disagree on it if two put it in opposite orders, each by more than any stated margin, and it's otherwise too close to tell if one is within that margin. Signs are counted likewise. A percentage is null where the mean size is within the margin. Agreement between methods doesn't show that they're right.", "quantities": [{"quantity": "the thermal resistivity that 1e20 defects per cm³ add at 300 K, in m K/kW", "methods_and_checks": ["Each value is from VASP's force constants in that method, our T-matrix for one defect, and phono3py's Boltzmann equation, with our own sum over the three lowest branches. HSE06 and PBEsol take part of their force constants from r²SCAN, so the three aren't independent. Scattering by free carriers is left out, and for dopants that give them the measured added resistivity is typically four times r²SCAN's. For other impurities r²SCAN's is typically off by a factor of 1.6, either way. Both missed our pass mark of 1.5. Defects nearly always lower the conductivity, so the tally of signs says little here."], "members": [{"member": "a charge of +3", "r²SCAN": 16.1, "HSE06": 16.7, "PBEsol": 17.5}, {"member": "a charge of +1", "r²SCAN": 16.5, "HSE06": 16.6, "PBEsol": 16.8}], "agreement": {"all methods": {"on_each_member's_sign": {"agree": 2, "disagree": 0}, "on_each_pair's_order": {"agree": 0, "disagree": 1}}, "HSE06 against r²SCAN": {"on_each_member's_sign": {"agree": 2, "disagree": 0}, "on_each_pair's_order": {"agree": 0, "disagree": 1}, "mean_difference": 0.35, "mean_absolute_difference_as_percent_of_the_mean_size": 2.1, "mean_absolute_difference_in_changes_between_members_as_percent_of_their_mean_size": 125.0}, "PBEsol against r²SCAN": {"on_each_member's_sign": {"agree": 2, "disagree": 0}, "on_each_pair's_order": {"agree": 0, "disagree": 1}, "mean_difference": 0.85, "mean_absolute_difference_as_percent_of_the_mean_size": 5.2, "mean_absolute_difference_in_changes_between_members_as_percent_of_their_mean_size": 275.0}}}, {"quantity": "the fall in the conductivity, as a mean over directions, at 300 K with 1e20 defects per cm³, in per cent", "methods_and_checks": ["Each value is from VASP's force constants in that method, our T-matrix for one defect, and phono3py's Boltzmann equation, with our own sum over the three lowest branches. HSE06 and PBEsol take part of their force constants from r²SCAN, so the three aren't independent. Scattering by free carriers is left out, and for dopants that give them the measured added resistivity is typically four times r²SCAN's. For other impurities r²SCAN's is typically off by a factor of 1.6, either way. Both missed our pass mark of 1.5. Defects nearly always lower the conductivity, so the tally of signs says little here."], "members": [{"member": "a charge of +3", "r²SCAN": 44.8, "HSE06": 46.0, "PBEsol": 47.0}, {"member": "a charge of +1", "r²SCAN": 45.4, "HSE06": 45.9, "PBEsol": 45.9}], "agreement": {"margin": 1.0, "all methods": {"on_each_member's_sign": {"agree": 2, "disagree": 0}, "on_each_pair's_order": {"agree": 0, "disagree": 0, "too_close_to_tell": 1}}, "HSE06 against r²SCAN": {"on_each_member's_sign": {"agree": 2, "disagree": 0}, "on_each_pair's_order": {"agree": 0, "disagree": 0, "too_close_to_tell": 1}, "mean_difference": 0.85, "mean_absolute_difference_as_percent_of_the_mean_size": 1.9, "mean_absolute_difference_in_changes_between_members_as_percent_of_their_mean_size": null}, "PBEsol against r²SCAN": {"on_each_member's_sign": {"agree": 2, "disagree": 0}, "on_each_pair's_order": {"agree": 0, "disagree": 0, "too_close_to_tell": 1}, "mean_difference": 1.35, "mean_absolute_difference_as_percent_of_the_mean_size": 3.0, "mean_absolute_difference_in_changes_between_members_as_percent_of_their_mean_size": null}}}]}